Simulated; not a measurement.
{"title": "HF breaking the Si–Si back bond of (*Si)₃SiF, on Si(111), with one F on each top Si atom", "sort": "cleavage of a back bond", "process": "chemical etching, by neutral molecules or atoms in a vacuum, with no ions, light or solvent", "equation": "(*Si)₃SiF + HF(g) → (*Si)₂SiF₂ + *SiH", "notation": "A star marks an atom that is bound to the rest of the solid, a dot a dangling bond, and (g) one molecule or atom in the gas.", "surface": "Si(111), with one F on each top Si atom.", "molecules": ["HF, hydrogen fluoride"], "series": [{"series": "A molecule breaks one of a surface atom's bonds (the proton's relay: none; the surface: Si(111), with one F on each top Si atom; the site: 1; the bond: to *Si (a back bond); the atom's end groups: F; the atom's bonds to the solid: 3)", "what_changes": "the etchant", "here": "HF"}, {"series": "A molecule breaks one of a surface atom's bonds (the etchant: HF; the proton's relay: none; the atom's end groups: F; the atom's bonds to the solid: 3; the kind of bond: one to the solid)", "what_changes": "the surface and its site, and where an atom has unlike bonds the one that breaks", "here": "Si(111), with one F on each top Si atom; site 1; (*Si)₃SiF; bond to *Si (a back bond)"}, {"series": "A molecule breaks one of a surface atom's bonds (the etchant: HF; the proton's relay: none; the surface: Si(111), with one F on each top Si atom; the site: 1; the atom's end groups at first: F; the kind of bond: one to the solid; the earlier steps' gas: F₂)", "what_changes": "the number of earlier steps on that atom", "here": "0, (*Si)₃SiF, bond to *Si (a back bond)"}, {"series": "A molecule breaks one of a surface atom's bonds (the etchant: HX; the proton's relay: none; the surface: Si(111), with one X on each top Si atom; the site: 1; the bond: to *Si (a back bond); the atom's end groups: X; the atom's bonds to the solid: 3)", "what_changes": "the halogen X", "here": "F"}], "method": {"slab": "The slab was cut from the bulk crystal, with 3 bilayers and an H-capped back. The lowest bilayer and its H are held. For this record DFT relaxed all but the 27 held atoms of the slab's 72 (Si₅₄H₉F₉), in a periodic cell of 11.53 by 11.53 Å at 120° (1.15 nm²) that is 25 Å high.", "dft": "Plane-wave PAW DFT, with a cutoff of 570 eV (around which the plane waves fade out), a 2×2 mesh of k-points shifted from Γ by 0.5 and 0.5 of a step, Gaussian smearing of 0.01 eV and a dipole correction. Each gas is one molecule in a box, at the same cutoff. Structures were converged on r²SCAN+rVV10's own forces, to 0.03 eV/Å unless a doubt says otherwise, by our optimiser, in which a learned potential only chooses the next point. Each energy is then a single point with a search for lower electronic states, magnetic ones included. The values in HSE06-D3(BJ), rev-vdW-DF2, RPBE and ωB97M-V are such single points on r²SCAN+rVV10's structures, and not those methods' own minima or saddles. RPBE has no dispersion term, so can put a state that dispersion binds, as it does a large adsorbed molecule, far too high.", "search": "Paths were searched with the potential PET-MAD (PET-MAD-S 1.6, learned from r²SCAN without spin), with D3(BJ) added. From 3 choices of reacting atoms it relaxed 101 poses with the bonds half made, tried to climb from 7 of them to saddles, and drove the bonds from 10 other starts, and found 16 paths, repeats included. 3 of the lowest paths were then tried in DFT. The record gives one that runs downhill from the gas if there is one, and otherwise the lowest, preferring those without side reactions. Each saddle has a negative curvature in DFT, and was followed down on both sides. A lower path, or another reaction altogether, may exist. Any barrier between the gas and the path's start wasn't searched for in DFT. Beside those counts, a second search from 27 new starts, with another learned potential, offered DFT one further path. The path that is given came from it. The lowest product was also sought by a second search, from new starts.", "clusters": "A value “on a cluster” is the slab's in ωB97M-V, plus the named method's less ωB97M-V's on H16F2Si7, which is cut from each structure around the reacting atoms, with H on its 15 cut bonds. A gas is its own cluster. Those runs are the DFT code's, all-electron and scalar-relativistic, with the functionals in x2c-TZVPPall with added diffuse functions, and with no counterpoise correction. CCSD(T) is on restricted Hartree–Fock orbitals, with a frozen core and frozen natural orbitals, in x2c-TZVPPall, and MP2 adds the step to x2c-QZVPPall with diffuse functions, without extrapolating. Whatever the cluster leaves out, such as most of a molecule's binding by dispersion, stays the hybrid's. As a test of the cut, the change from r²SCAN+rVV10 to ωB97M-V in the barrier differs by 0.02 eV between cluster and slab, or 1% of that value.", "zero_point_terms": "They are harmonic, from the vibrations of 10 atoms at and around the reacting bonds, with all the others held.", "warnings": "The optimiser's points go through the program's interface for dynamics, which can warn of a trajectory's energy whenever the search jumps to an unrelated structure. A real change of electronic state at a given structure shows against its single point, and is then listed as a doubt."}, "known_errors": ["Where 17 saddles from the same search were set against experiments, mostly for small molecules on silicon and metals, r²SCAN+rVV10's energy from the gas was off by 0.38 eV on average (70% of their mean size), and too low in 16. Against seven measured activation energies of eliminations from silanes, halodisilanes and germanes in the gas, r²SCAN+rVV10 with zero-point terms was off by 0.18 eV on average (8%), and missed our mark on the changes between like reactions (0.28 eV off, or about 100% of their mean size). On those molecules ωB97M-V (7%) and CCSD(T) (5%) met our marks. The highest step of one atom's removal didn't predict the measured activation energies of eight whole etches of Si and SiO₂, and missed our mark. Three of those, all by halogens or their atoms, had a stage for which no path to a stable product was found, and the other five were off by 0.8 eV on average (about 80%).", "In a random 44 steps with a whole barrier, a harder search from another seed moved that by a mean 0.04 eV (3%), and lowered no highest saddle by over 0.05 eV, but in two it found only a barrier 0.3 or 0.5 eV (5 or 48%) higher. Of eight with a partial or stray path, it lowered one by 1.05 eV (75% of those barriers' mean). Of 11 with no barrier, it gave a saddle in one. ", "Energies are electronic ones, extrapolated to no smearing, with no zero-point, thermal or entropy terms and no spin–orbit coupling. They hold for this slab and coverage, and the slab's size wasn't varied for this case."], "doubts": ["The full, ordered layer is an idealised ending."], "reacting_bonds": {"mechanism_searched": "The reacting Si atom gains F, and the Si atom from which it parts gains H.", "site_and_mechanism": "directly", "bonds_to_form": ["Si46–F73", "Si43–H74"], "bonds_to_break": ["F73–H74", "Si46–Si43"]}, "outcome": "One saddle was found on the path.", "values": [{"quantity": "barrier", "definition": "The energy of the saddle less that of the path's start.", "eV": {"r²SCAN+rVV10": 1.57, "CCSD(T) on a cluster": 1.91, "HSE06-D3(BJ)": 1.75, "rev-vdW-DF2": 1.56, "RPBE": 1.76, "ωB97M-V": 1.76}, "agreement": "The slab's 4 methods with dispersion span 0.20 eV, or 13% of r²SCAN+rVV10's value.", "zero_point_term_to_add_eV": {"r²SCAN+rVV10": -0.11}}, {"quantity": "saddle's energy from the gas", "definition": "The energy of the saddle less that of the reactants apart. It's negative where the saddle lies below the gas's level.", "eV": {"r²SCAN+rVV10": 1.4, "CCSD(T) on a cluster": 1.8, "HSE06-D3(BJ)": 1.67, "rev-vdW-DF2": 1.47, "RPBE": 1.93, "ωB97M-V": 1.63}, "agreement": "The slab's 4 methods with dispersion agree on the sign, and span 0.27 eV, or 19% of r²SCAN+rVV10's value. RPBE, without dispersion, has the same sign as r²SCAN+rVV10.", "zero_point_term_to_add_eV": {"r²SCAN+rVV10": -0.06}}, {"quantity": "reverse barrier", "definition": "The energy of the saddle less that of the path's end.", "eV": {"r²SCAN+rVV10": 1.98, "CCSD(T) on a cluster": 2.26, "HSE06-D3(BJ)": 1.98, "rev-vdW-DF2": 1.87, "RPBE": 1.83, "ωB97M-V": 2.2}, "agreement": "The slab's 4 methods with dispersion span 0.33 eV, or 17% of r²SCAN+rVV10's value.", "zero_point_term_to_add_eV": {"r²SCAN+rVV10": -0.09}}, {"quantity": "largest rise", "definition": "Each method's own largest rise from one state to a later one, between the reactants and the products, among the states that it calculated. In r²SCAN+rVV10 it's from the path's start to the saddle.", "eV": {"r²SCAN+rVV10": 1.57, "CCSD(T) on a cluster": 1.91, "HSE06-D3(BJ)": 1.75, "rev-vdW-DF2": 1.56, "RPBE": 1.93, "ωB97M-V": 1.76}, "agreement": "The slab's 4 methods with dispersion span 0.20 eV, or 13% of r²SCAN+rVV10's value.", "zero_point_term_to_add_eV": {"r²SCAN+rVV10": -0.11}}, {"quantity": "adsorption energy", "definition": "The energy of the path's start less that of the reactants apart. It's negative where the gas binds, before it reacts. Only places near the reacting sites were searched.", "eV": {"r²SCAN+rVV10": -0.17, "CCSD(T) on a cluster": -0.1, "HSE06-D3(BJ)": -0.08, "rev-vdW-DF2": -0.09, "RPBE": 0.16, "ωB97M-V": -0.13}, "agreement": "The slab's 4 methods with dispersion agree on the sign, and span 0.09 eV, or 53% of r²SCAN+rVV10's value. RPBE, without dispersion, has the opposite sign to r²SCAN+rVV10.", "zero_point_term_to_add_eV": {"r²SCAN+rVV10": 0.06}}, {"quantity": "reaction energy", "definition": "The energy of the path's end less that of the reactants apart. It's negative where the step releases energy. The product is the minimum in which this path ends, and may not be the lowest.", "eV": {"r²SCAN+rVV10": -0.58, "CCSD(T) on a cluster": -0.46, "HSE06-D3(BJ)": -0.31, "rev-vdW-DF2": -0.4, "RPBE": 0.1, "ωB97M-V": -0.57}, "agreement": "The slab's 4 methods with dispersion agree on the sign, and span 0.27 eV, or 47% of r²SCAN+rVV10's value. RPBE, without dispersion, has the opposite sign to r²SCAN+rVV10.", "zero_point_term_to_add_eV": {"r²SCAN+rVV10": 0.03}}], "rate_constants": {"about": "log₁₀ of rates in s⁻¹ over one saddle at one site, by harmonic transition-state theory. Each takes its method's energies, and r²SCAN+rVV10's quantum vibrations of the atoms that the zero-point terms cover, with those under 50 cm⁻¹ raised to that. The spread is that of the methods with dispersion. It isn't the whole error, since tunnelling, other paths, anharmonic motion and the other atoms' entropy are left out. None is given where a barrier is too low for the theory, or from a molecule that the method binds by under 3kT. They haven't been checked against measurements, and aren't rates of growth or etching.", "tables": [{"of": "From the gas over the saddle. It's for a free site and an ideal gas at 1 Torr, and holds while adsorbed molecules mostly desorb again. None is given where they would mostly fill the site.", "rates": [{"celsius": 25, "log10_per_second": {"r²SCAN+rVV10": -19.6, "CCSD(T) on a cluster": -26.4, "HSE06-D3(BJ)": -24.2, "rev-vdW-DF2": -20.7, "RPBE": -28.4, "ωB97M-V": -23.4}, "spread_in_decades": 6.8}, {"celsius": 250, "log10_per_second": {"r²SCAN+rVV10": -9.9, "CCSD(T) on a cluster": -13.8, "HSE06-D3(BJ)": -12.5, "rev-vdW-DF2": -10.5, "RPBE": -15.0, "ωB97M-V": -12.1}, "spread_in_decades": 3.9}, {"celsius": 600, "log10_per_second": {"r²SCAN+rVV10": -4.7, "CCSD(T) on a cluster": -7.0, "HSE06-D3(BJ)": -6.2, "rev-vdW-DF2": -5.0, "RPBE": -7.7, "ωB97M-V": -6.0}, "spread_in_decades": 2.3}]}, {"of": "From the path's start over the saddle. The molecule can desorb instead, so this doesn't rank gases by how readily they react.", "rates": [{"celsius": 25, "log10_per_second": {"r²SCAN+rVV10": -12.5, "CCSD(T) on a cluster": null, "HSE06-D3(BJ)": null, "rev-vdW-DF2": null, "RPBE": null, "ωB97M-V": -15.7}}]}, {"of": "Backwards from the path's end over the saddle.", "rates": [{"celsius": 25, "log10_per_second": {"r²SCAN+rVV10": -19.1, "CCSD(T) on a cluster": -23.9, "HSE06-D3(BJ)": -19.1, "rev-vdW-DF2": -17.3, "RPBE": -16.6, "ωB97M-V": -22.8}, "spread_in_decades": 6.6}, {"celsius": 250, "log10_per_second": {"r²SCAN+rVV10": -5.1, "CCSD(T) on a cluster": -7.9, "HSE06-D3(BJ)": -5.1, "rev-vdW-DF2": -4.1, "RPBE": -3.7, "ωB97M-V": -7.3}, "spread_in_decades": 3.8}, {"celsius": 600, "log10_per_second": {"r²SCAN+rVV10": 2.3, "CCSD(T) on a cluster": 0.7, "HSE06-D3(BJ)": 2.3, "rev-vdW-DF2": 3.0, "RPBE": 3.2, "ωB97M-V": 1.1}, "spread_in_decades": 2.3}]}]}, "notes": ["A separate search over sites and conformers found no product of this equation alone that lies more than 0.05 eV below this path's."], "states": {"about": "All of these are r²SCAN+rVV10's, unless a key names another method. An atom's number is its place in the cell, and a bonded neighbour is any atom within about 1.3 times the sum of the covalent radii, which at a saddle can be a mere contact. Energies count from the surface before the step, with any arriving gas far away. An imaginary wavenumber is from DFT's curvature along a direction that the optimiser's model gave, so its size is a lower limit. Stiff vibrations are the harmonic ones above 1300 cm⁻¹, of the atoms around the reacting bonds alone. Bader's charges are left out where their basins were doubtful, and on a slab with covalent bonds between like atoms, where their signs can mislead. Löwdin's are on another scale, and are too positive by the electrons that their orbitals miss, as their mean shows. A slab's gap and edges are those of the whole thin slab at its k-points, surface states and underside included, so they aren't the material's own. Those points omit Γ, so they can overstate even the slab's gap, and serve only to compare states. Where a molecule has no bound empty level, its LUMO is a state of its box. The dipole is the whole cell's, and is positive where its positive end is on top.", "in_order": [{"state": "the surface before the step", "is": "a minimum", "lengths_Å": {"Si46–Si43": 2.35}, "bonded_neighbours_Å": {"Si43": "Si47 2.34, Si52 2.34, Si46 2.35, Si28 2.36", "Si46": "F64 1.60, Si37 2.34, Si45 2.34, Si43 2.35"}, "loewdin_charges_e": {"Si43": -0.1, "Si46": 0.73, "mean of all atoms": 0.05}, "gap_eV": {"r²SCAN+rVV10": 1.29, "HSE06-D3(BJ)": 1.73}, "band_edges_from_the_vacuum_eV": {"r²SCAN+rVV10": {"highest_filled": -6.8, "lowest_empty": -5.51}, "HSE06-D3(BJ)": {"highest_filled": -7.18, "lowest_empty": -5.45}}, "dipole_e_Å": -1.21}, {"state": "the arriving gas", "is": "a molecule of HF", "lengths_Å": {"F73–H74": 0.92}, "stiff_vibrations_per_cm": [4095], "bonded_neighbours_Å": {"F73": "H74 0.92", "H74": "F73 0.92"}, "loewdin_charges_e": {"F73": -0.46, "H74": 0.53, "mean of all atoms": 0.04}, "homo_lumo_gap_eV": {"r²SCAN+rVV10": 9.73, "HSE06-D3(BJ)": 10.74}}, {"state": "the path's start", "is": "a minimum", "energy_eV": -0.17, "lengths_Å": {"Si46–F73": 3.4, "Si43–H74": 3.46, "F73–H74": 0.93, "Si46–Si43": 2.36}, "stiff_vibrations_per_cm": [3951], "bonded_neighbours_Å": {"Si43": "Si52 2.35, Si47 2.36, Si46 2.36, Si28 2.41", "Si46": "F64 1.60, Si45 2.34, Si37 2.34, Si43 2.36", "F73": "H74 0.93", "H74": "F73 0.93"}, "loewdin_charges_e": {"Si43": -0.07, "Si46": 0.74, "F73": -0.46, "H74": 0.51, "mean of all atoms": 0.05}, "gap_eV": {"r²SCAN+rVV10": 1.29, "HSE06-D3(BJ)": 1.73}, "dipole_e_Å": -1.15}, {"state": "the saddle", "is": "a saddle", "energy_eV": 1.4, "lengths_Å": {"Si46–F73": 1.83, "Si43–H74": 1.86, "F73–H74": 1.09, "Si46–Si43": 2.82}, "angles_deg": {"H74–F73–Si46": 83, "Si43–Si46–F73": 73, "F73–H74–Si43": 158, "Si46–Si43–H74": 46}, "imaginary_wavenumber_per_cm": 673, "stiff_vibrations_per_cm": [1699], "bonded_neighbours_Å": {"Si43": "H74 1.86, Si47 2.34, Si52 2.34, Si28 2.34, Si46 2.82", "Si46": "F64 1.63, F73 1.83, Si45 2.34, Si37 2.34, Si43 2.82", "F73": "H74 1.09, Si46 1.83", "H74": "F73 1.09, Si43 1.86"}, "loewdin_charges_e": {"Si43": -0.27, "Si46": 0.97, "F73": -0.34, "H74": 0.35, "mean of all atoms": 0.05}, "gap_eV": {"r²SCAN+rVV10": 1.3, "HSE06-D3(BJ)": 1.74}, "dipole_e_Å": -1.15}, {"state": "the path's end", "is": "a minimum", "energy_eV": -0.58, "lengths_Å": {"Si46–F73": 1.6, "Si43–H74": 1.5, "F73–H74": 2.34, "Si46–Si43": 3.29}, "stiff_vibrations_per_cm": [2090], "bonded_neighbours_Å": {"Si43": "H74 1.50, Si28 2.31, Si47 2.33, Si52 2.33", "Si46": "F73 1.60, F64 1.60, Si45 2.36, Si37 2.36", "F73": "Si46 1.60", "H74": "Si43 1.50"}, "loewdin_charges_e": {"Si43": 0.1, "Si46": 1.22, "F73": -0.46, "H74": -0.11, "mean of all atoms": 0.05}, "gap_eV": {"r²SCAN+rVV10": 1.28, "HSE06-D3(BJ)": 1.73}, "dipole_e_Å": -1.24}]}, "structures": {"about": "Positions in Å of the reacting groups and the atoms that hold them, with the vacuum along +z. The minima and saddles are r²SCAN+rVV10's. The slab is periodic in its plane, so two bonded atoms may be printed a cell apart.", "the path's start": "Si28 1.93 5.55 11.50; Si37 5.77 5.55 13.75; Si43 1.93 5.55 13.90; Si45 3.84 2.21 13.75; Si46 3.89 4.41 14.56; Si47 1.92 7.81 14.56; Si52 -0.04 4.41 14.51; F64 4.10 4.29 16.14; F73 1.89 5.47 17.10; H74 1.09 5.03 17.22", "the saddle": "Si28 1.96 5.53 11.41; Si37 5.79 5.59 13.78; Si43 1.98 5.52 13.75; Si45 3.82 2.18 13.78; Si46 4.23 4.22 14.85; Si47 1.89 7.74 14.47; Si52 0.01 4.48 14.47; F64 5.23 3.64 16.00; F73 3.22 4.80 16.26; H74 2.56 5.17 15.47", "the path's end": "Si28 1.85 5.59 11.30; Si37 5.85 5.52 13.87; Si43 1.88 5.57 13.61; Si45 3.91 2.16 13.87; Si46 4.42 4.11 15.10; Si47 1.99 7.72 14.50; Si52 0.08 4.40 14.50; F64 5.40 3.54 16.23; F73 3.28 4.77 16.00; H74 3.17 4.83 13.67"}, "run_times": ["search for the step's paths with the learned potential PET-MAD and D3(BJ) (74 atoms): 1,082 s on 16 vCPUs (AMD EPYC).", "starts for a second search with the learned potential PET-MAD and D3(BJ) (74 atoms): 307 s on 8 vCPUs (AMD EPYC).", "searches for saddles and their ends with a learned potential, and not DFT (74 atoms): 15 s on one shared H100.", "single points on a second search's paths with the learned potential PET-MAD and D3(BJ) (74 atoms): 42 s on 4 vCPUs (AMD EPYC).", "r²SCAN+rVV10 relaxation, with the learned potential PET-MAD choosing the steps, 5 runs (72 to 74 atoms): 37 to 318 s each on 16 vCPUs (AMD EPYC, Intel Xeon).", "r²SCAN+rVV10 single point, with a search for lower electronic states, 8 runs (72 to 74 atoms): 61 to 155 s each on 16 vCPUs (AMD EPYC, Intel Xeon).", "r²SCAN+rVV10 relaxation of a molecule in the DFT code, with the learned potential PET-MAD choosing the steps (2 atoms): 11 s on 8 vCPUs (AMD EPYC).", "r²SCAN+rVV10 single point of a molecule in the DFT code, with a search for lower electronic states (2 atoms): 17 s on 8 vCPUs (AMD EPYC).", "r²SCAN+rVV10 search for saddles and their ends in the DFT code, with the learned potential PET-MAD choosing the steps (74 atoms): 557 s on 16 vCPUs (AMD EPYC).", "search for the lowest product with the learned potential PET-MAD and D3(BJ) (74 atoms): 241 s on 16 vCPUs (AMD EPYC).", "first guesses at the step's saddles with the learned potential PET-MAD and D3(BJ) (74 atoms): 147 s on 16 vCPUs (Intel Xeon).", "relaxations with a learned potential, and not DFT (74 atoms): 53 s on one shared H100.", "checks of the proposed structures with the learned potential PET-MAD and D3(BJ) (74 atoms): 13 s on 8 vCPUs (Intel Xeon).", "rev-vdW-DF2 single point of a molecule in the DFT code, with a search for lower electronic states (2 atoms): 9 s on 8 vCPUs (AMD EPYC).", "RPBE single point of a molecule in the DFT code, with a search for lower electronic states (2 atoms): 6 s on 8 vCPUs (AMD EPYC).", "HSE06-D3(BJ) single point of a molecule in the DFT code, with a search for lower electronic states (2 atoms): 12 s on 8 vCPUs (AMD EPYC).", "ωB97M-V single point of a molecule in the DFT code, with a search for lower electronic states (2 atoms): 30 s on 8 vCPUs (AMD EPYC).", "rev-vdW-DF2 single point, with a search for lower electronic states (72 atoms): 35 s on 16 vCPUs (AMD EPYC).", "RPBE single point, with a search for lower electronic states (72 atoms): 26 s on 16 vCPUs (AMD EPYC).", "HSE06-D3(BJ) single point, with a search for lower electronic states (72 atoms): 16 s on one H200.", "ωB97M-V single point, with a search for lower electronic states (72 atoms): 45 s on one H200.", "rev-vdW-DF2 single points on 3 structures in the DFT code, with a search for lower electronic states (74 atoms): 168 s on 16 vCPUs (Intel Xeon).", "RPBE single points on 3 structures in the DFT code, with a search for lower electronic states (74 atoms): 111 s on 16 vCPUs (AMD EPYC).", "HSE06-D3(BJ) single points on 3 structures in the DFT code, with a search for lower electronic states (74 atoms): 47 s on one H200.", "ωB97M-V single points on 3 structures in the DFT code, with a search for lower electronic states (74 atoms): 126 s on one H200.", "r²SCAN+rVV10 force constants by finite differences in the DFT code, 4 runs (72 to 74 atoms): 443 to 604 s each on 16 vCPUs (AMD EPYC).", "r²SCAN+rVV10 force constants by finite differences in the DFT code (2 atoms): 25 s on 8 vCPUs (AMD EPYC).", "single points of a molecule or a capped cluster in HSE06-D3(BJ), ωB97M-V, r²SCAN+rVV10, in a triple-zeta basis, in the DFT code, 5 runs (2 to 25 atoms): 3 to 46 s each on 8 vCPUs (AMD EPYC).", "CCSD(T) of a molecule or a capped cluster in a triple-zeta basis, with MP2 in a quadruple-zeta one, in the DFT code (23 atoms): 221 s on 16 vCPUs (AMD EPYC).", "CCSD(T) of a molecule or a capped cluster in a triple-zeta basis, with MP2 in a quadruple-zeta one, in the DFT code (2 atoms): 4 s on 8 vCPUs (AMD EPYC).", "CCSD(T) of a molecule or a capped cluster in a triple-zeta basis, with MP2 in a quadruple-zeta one, in the DFT code, 3 runs (25 atoms): 56 to 91 s each on 32 vCPUs (AMD EPYC, Intel Xeon)."]}